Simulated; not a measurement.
{"property": "capture of carriers at a defect's level", "host": "bixbyite Y₂O₃", "formula": "Y2O3", "space_group": "Ia-3", "defect": "vanadium (V, which isn't a vacancy) on a site of Y", "symbol": "V_Y", "level": "(+1/0)", "lies_on": "site 1 of Y's 2 kinds (6 O at a mean 2.28 Å in the crystal)", "series": ["Capture at the levels of V_Y in bixbyite Y₂O₃", "Capture at the (+1/0) level of V_Y in bixbyite Y₂O₃, alone and with a neighbouring defect", "Capture at the (+1/0) level of defects on a site of Y in bixbyite Y₂O₃", "Capture at the (+1/0) level of V on a cation's site, in several hosts"], "method": "Every value is calculated by DFT, and not measured, in our plane-wave PAW DFT code. Each is under its method's name: the screened hybrid HSE06; DD-r²SCAN, which is r²SCAN with a share of 1/ε∞ = 0.267 of unscreened exact exchange; the middle-range hybrid HISS; or plain r²SCAN, whose gap is too narrow. The cell has 160 sites, on r²SCAN's lattice, with one mean-value k-point and smooth cutoffs centred on 510 eV (HSE06 and HISS) and 540 eV (DD-r²SCAN and r²SCAN). Each charge's start came from a search of many sites, shapes and spins in r²SCAN and HSE06. HSE06 relaxed those starts. To find two states that a downhill path joins, one charge's structure is then given the other charge and relaxed. Each method relaxed both states at those spins, and followed each along the line through the minima, with closed shells kept unpolarised. Lower electronic states were searched for at both minima's structures, and not at the other points. The points take a looser SCF tolerance than the default, which moved a test's energy by under 0.2 meV. Where the carrier leaves its orbital on the defect, the difference of the two curves is extended as a straight line. Levels have Kumagai and Oba's correction (Phys. Rev. B 89, 195205), and count from that method's own band edges. The ions beyond the cell are added, as a second vibration that a point charge displaces, to the relaxation energies, Huang–Rhys factors, light, barriers and cross-sections. Cross-sections follow Alkauskas, Yan and Van de Walle (Phys. Rev. B 90, 075202), on each method's anharmonic curves. All take HSE06's electron–phonon coupling with the bands within 26 meV of the edge, uncorrected for the cell's charge, and a point charge's Sommerfeld factor at HSE06's harmonic mean mass. That analysis is by our own code. There is no spin–orbit coupling, dispersion term, vibrational entropy or narrowing of the gap by vibrations.", "lab_check": {"result": "This kind missed most of the marks that were set before it was compared with measurements. Only its levels passed. The figures are HSE06's, mostly for Si, Ge and GaN, and no gate oxide or silicon nitride was checked.", "levels": "Passed in HSE06 and DD-r²SCAN, and missed in the other two. 55 of 57 were found, and missed by 0.13 eV on average (10% of the gap), and by up to 0.67. DD-r²SCAN's missed by 0.13, HISS's by 0.18 and r²SCAN's by 0.28. Differences within a host missed by 0.14 eV, which is 90% of their mean size, though those over 0.2 eV had the right sign in 93% of pairs. The only three in oxides (Ga₂O₃ and ZnO) were all about 0.4 eV too shallow (34 to 71% of their depth). HSE06's gaps of GaN and AlN are 8% too narrow, and the other hybrids' 5 to 16% too wide. Oxides' gaps may be further off.", "relaxation_energies": "Missed. 20 were too large by 0.17 eV on average (53% of the measured mean), as an offset and not a factor, and the other hybrids' were larger still. In GaN about 0.07 eV of that comes from how the measured ones are defined. Changes within a host were good to 28%, and those over 0.1 eV had the right sign in 96% of pairs. Ten phonon energies were 37% too low, largely as they leave out the ions beyond the cell.", "light": "Missed. All 16 energies were too low, by 0.45 eV on average (17%; DD-r²SCAN's missed by 12% and HISS's by 11%) and by up to 1.3 in ZnO, though changes over 0.2 eV within a host all had the right sign. Ten widths in GaN were within 11% on average, but their order was unreliable.", "cross_sections": "Missed badly. 30 of 44 got a value. The 16 that release under three times their relaxation energy were off by a median factor of 10, and by up to 10⁵. The other 14 were off by a median factor of about 6,000, and by up to 10¹⁰ or more, nearly all too low, as were all 7 at attractive centres.", "barriers": "Missed. The cross-sections' own had a value for only 11, which missed by 0.02 eV on average, or as much as their size. Of the 16 classical barriers on the curves, 8 were under 0.1 eV, and the rest were 0.12 to 2.3 eV. So a high barrier or a small cross-section here doesn't show that the real capture is slow."}, "known_error": "A random sample, of 69 levels of 25 defects, was repeated in HSE06 in a cell about twice as large, at one k-point. In gaps over 2 eV the levels moved by 0.3% of the gap on average, the relaxation energies by 1.5% of their mean and the barriers by 5% of theirs. In narrower gaps those were 1.3%, 7% and 27%, the last mostly in a few cases. Cross-sections typically moved under twofold, but at worst by over 10⁵ (in Ge). By the later, fuller set of those repeats, about one in nine distances between the minima, and one in seven Huang–Rhys factors, moved by 10% or more. Searching 26 crossings in all coordinates changed their barriers by about 20% of their mean, and lowered 5 by over 0.1 eV. In a small cell, VASP's HSE06 repeated 172 sums of the two relaxation energies to 0.3% of their mean in the wider gaps, and to 0.5% in the narrower. In one more it ended in another electronic state, and was 55% higher. A barrier that rests on an extended curve is rough. Searching 47 defects again, with three times the random moves, found a state that was over 0.1 eV lower at 5 of their 154 stable charges (3%), all in oxides.", "definitions": "Q is the mass-weighted distance along the straight line from the higher charge's minimum (x = 0) to the lower's (x = 1). A charge's relaxation energy is its energy at the other's structure above its own minimum. Its phonon energy is from the cell's curvature along Q about that minimum, and its Huang–Rhys factor counts the phonons in its relaxation. A barrier on the curves is the least classical energy at which the two states meet, with the carrier at its band's edge. Tunnelling or a crossing off the line can make a real activation energy far lower, and a repulsive centre's field adds to it. Marcus's is (released − λ)²/4λ, for the mean relaxation energy λ, where the two are within twofold. A capture is inverted if it releases more than the final charge's relaxation energy. Light's energies are vertical ones, between the level and that band's edge. They're given where they lie in the gap and both charges keep the carrier on the defect, and don't show that it glows. A width is at half height, for a Gaussian. It takes one vibration along the line for all those in the cell, and so is narrower than they would give wherever soft and stiff ones both take part. A cross-section is for direct capture by many phonons alone, into one final structure, and is the coefficient over √(3kT/m), with the density-of-states mass. It leaves out capture through excited or hydrogen-like states, other vibrations, Auger capture and light, so a real one can be far larger. The carrier is taken to be in its band, though many oxides trap holes by themselves. A host's atom between the sites, with an empty site beside it, has sometimes just swung aside by about 1 Å, with its bonds whole. A small v is a vacancy.", "notes_with_values_in_HSE06_unless_they_name_another_method": ["In this host HSE06 traps a hole with no defect, about 0.13 eV from its band's edge. So a defect binds one only by as much as its level is deeper than that.", "Some of these results are doubtful; see the notes after them."], "band_gap_eV": {"HSE06": 5.66, "DD-r²SCAN": 6.82, "HISS": 6.42, "r²SCAN": 4.67}, "level_above_valence_band_eV": {"HSE06": 2.58, "DD-r²SCAN": 2.94, "HISS": 2.73, "r²SCAN": 2.22}, "distance_between_the_minima_u½Å": {"HSE06": 1.6, "DD-r²SCAN": 1.68, "HISS": 1.67, "r²SCAN": 1.52}, "longest_move_of_an_atom_Å": {"HSE06": 0.19, "DD-r²SCAN": 0.21, "HISS": 0.21, "r²SCAN": 0.15}, "part_of_each_relaxation_energy_from_ions_beyond_the_cell_eV": 0.29, "states": [{"charge": 1, "net_spin_μB": 1, "structure_in_HSE06": "One V lies on a 6-fold site of Y, with 6 O at 1.92 to 2.06 Å.", "relaxation_energy_eV": {"HSE06": 1.18, "DD-r²SCAN": 1.25, "HISS": 1.3, "r²SCAN": 1.04}, "phonon_energy_meV": {"HSE06": 58, "DD-r²SCAN": 58, "HISS": 60, "r²SCAN": 56}, "Huang_Rhys_factor": {"HSE06": 19.0, "DD-r²SCAN": 20.0, "HISS": 21.0, "r²SCAN": 17.0}}, {"charge": 0, "net_spin_μB": 2, "structure_in_HSE06": "One V lies on a 6-fold site of Y, with 6 O at 2.10 to 2.14 Å.", "relaxation_energy_eV": {"HSE06": 1.23, "DD-r²SCAN": 1.31, "HISS": 1.34, "r²SCAN": 1.09}, "phonon_energy_meV": {"HSE06": 52, "DD-r²SCAN": 52, "HISS": 52, "r²SCAN": 52}, "Huang_Rhys_factor": {"HSE06": 22.0, "DD-r²SCAN": 24.0, "HISS": 24.0, "r²SCAN": 19.0}}], "electron_capture": {"reaction": "V_Y(+1) + e⁻ → V_Y(0)", "centre": "attractive", "energy_released_eV": {"HSE06": 3.08, "DD-r²SCAN": 3.88, "HISS": 3.69, "r²SCAN": 2.45}, "barrier_rests_on_an_extended_curve_in": "DD-r²SCAN and r²SCAN", "Marcus's_barrier_eV": {"HSE06": 0.73, "DD-r²SCAN": 1.32, "HISS": 1.07, "r²SCAN": 0.45}, "emitted_light_eV": {"HSE06": 1.85, "DD-r²SCAN": 2.57, "HISS": 2.35, "r²SCAN": 1.36}, "its_width_at_0_K_eV": {"HSE06": 0.66, "DD-r²SCAN": 0.68, "HISS": 0.69, "r²SCAN": 0.6}, "absorbed_light_that_frees_the_carrier_eV": {"HSE06": 4.26, "DD-r²SCAN": 5.13, "HISS": 4.99, "r²SCAN": 3.49}, "doubts_on_the_cross_section": "The coupling is that of one of several orbitals of nearly the same energy, so the carrier's own may differ. With the coupling at V_Y(+1) instead, HSE06 gives 6.2e-21 cm². An attractive centre often captures much faster through its hydrogen-like states.", "direct_multiphonon_cross_section_at_300_K_cm²": {"HSE06": 2.7e-18, "DD-r²SCAN": 3.7e-22, "HISS": 1.4e-20, "r²SCAN": 1.6e-16}, "its_range_among_the_hybrids_in_decades": 3.9, "in_HSE06": {"coupling_eV_per_u½Å": 0.17, "coupling_taken_at": "V_Y(0)", "Sommerfeld_factor_at_300_K": 9.2, "coefficient_at_300_K_cm³_per_s": 4.5e-11, "cross_section_cm²": {"150 K": 1.5e-18, "450 K": 1.1e-17}, "its_activation_energy_near_300_K_eV": 0.06}}, "hole_capture": {"reaction": "V_Y(0) + h⁺ → V_Y(+1)", "centre": "neutral", "energy_released_eV": {"HSE06": 2.58, "DD-r²SCAN": 2.94, "HISS": 2.73, "r²SCAN": 2.22}, "barrier_rests_on_an_extended_curve_in": "HSE06, DD-r²SCAN and HISS", "Marcus's_barrier_eV": {"HSE06": 0.39, "DD-r²SCAN": 0.54, "HISS": 0.38, "r²SCAN": 0.31}, "emitted_light_eV": {"HSE06": 1.4, "DD-r²SCAN": 1.68, "HISS": 1.43, "r²SCAN": 1.18}, "its_width_at_0_K_eV": {"HSE06": 0.6, "r²SCAN": 0.56}, "absorbed_light_that_frees_the_carrier_eV": {"HSE06": 3.8, "DD-r²SCAN": 4.24, "HISS": 4.07, "r²SCAN": 3.31}, "doubts_on_the_cross_section": "The coupling is that of one of several orbitals of nearly the same energy, so the carrier's own may differ.", "direct_multiphonon_cross_section_at_300_K_cm²": {"HSE06": 1.1e-18, "DD-r²SCAN": 9.3e-20, "HISS": 2.4e-18, "r²SCAN": 3e-18}, "its_range_among_the_hybrids_in_decades": 1.4, "in_HSE06": {"coupling_eV_per_u½Å": 0.024, "coupling_taken_at": "V_Y(+1)", "Sommerfeld_factor_at_300_K": 1.0, "coefficient_at_300_K_cm³_per_s": 7.3e-12, "cross_section_cm²": {"150 K": 4.1e-19, "450 K": 4e-18}, "its_activation_energy_near_300_K_eV": 0.07}}, "agreement_between_methods": {"the_level_lies": {"in the gap's lower half": "HSE06, DD-r²SCAN, HISS and r²SCAN"}, "the_lower_barrier_on_the_curves_is": {"the hole's": "HSE06, DD-r²SCAN, HISS and r²SCAN"}, "the_electron's_capture_is": {"inverted": "HSE06, DD-r²SCAN, HISS and r²SCAN"}, "the_hole's_capture_is": {"inverted": "HSE06, DD-r²SCAN, HISS and r²SCAN"}, "range_of_λ_among_the_hybrids_as_percent_of_its_mean": 9}, "atoms_in_HSE06": {"orbital_that_takes_the_carrier": "By Löwdin's projections at x = 0.5 and one k-point, which can make like atoms differ, it has 82% on V1 (mostly d), and 0% on the half of the atoms that is furthest from the defect.", "bonds_and_near_distances_that_change_most_Å_from_+1_to_0": ["O1–V1 1.921 → 2.104", "O2–V1 1.923 → 2.104", "O1–Y2 2.417 → 2.305", "Y1–O2 2.417 → 2.305", "O1–Y3 2.381 → 2.284", "Y4–O2 2.380 → 2.284"], "columns": "atom | place at x = 0, in Å from the defect's middle | move to x = 1, in Å | moments at x = 0 and 1, in μB | Bader charges likewise", "nearest_atoms": ["V1 | 0.00 0.00 0.00 | 0.00 0.00 0.00 | 0.97 1.84 | 2.29 2.00", "O1 | 0.77 -1.27 -1.22 | 0.14 -0.11 -0.08 | -0.02 0.01 | -1.37 -1.45", "O2 | -0.77 1.27 1.23 | -0.14 0.11 0.08 | -0.02 0.01 | -1.37 -1.45", "O5 | -1.34 -1.30 0.87 | -0.04 -0.02 0.05 | 0.02 0.02 | -1.41 -1.45", "O6 | 1.34 1.30 -0.87 | 0.04 0.02 -0.05 | 0.02 0.02 | -1.41 -1.45", "Y1 | -2.61 2.24 0.00 | 0.01 0.01 0.01 | 0.00 0.01 | 2.23 2.23", "Y2 | 2.61 -2.24 0.00 | -0.01 -0.01 -0.01 | 0.00 0.01 | 2.23 2.23", "Y3 | -0.05 -2.64 -2.99 | 0.03 0.01 0.01 | 0.00 0.00 | 2.23 2.23", "Y4 | 0.05 2.64 2.99 | -0.03 -0.01 -0.01 | 0.00 0.00 | 2.23 2.23"]}, "curves_in_HSE06": {"columns": "x | Q in u½Å | the cell's energy in eV above its own minimum, of V_Y(+1) | of V_Y(0). Brackets mark a point that the curve leaves out, as one charge's electrons are changing their state there or before it, and a dash one that wasn't obtained.", "points": ["-1.40 | -2.24 | 2.632 | –", "-1.07 | -1.70 | 1.427 | (4.445)", "-0.73 | -1.16 | 0.624 | 3.075", "-0.38 | -0.61 | 0.159 | 1.871", "0.00 | 0.00 | 0.000 | 0.934", "0.25 | 0.40 | 0.062 | 0.507", "0.50 | 0.80 | 0.238 | 0.217", "0.75 | 1.20 | 0.517 | 0.052", "1.00 | 1.60 | 0.887 | 0.000", "1.41 | 2.25 | (1.673) | 0.131", "1.88 | 2.99 | – | 0.590", "2.36 | 3.77 | – | 1.389", "2.89 | 4.61 | – | 2.586"]}, "host_crystal": {"primitive_cell_Å": ["5.3045 5.3045 5.3045", "5.3045 -5.3045 -5.3045", "-5.3045 5.3045 -5.3045"], "supercell_matrix": [[-1, 1, 0], [0, -1, 1], [1, 2, 1]], "nearest_image_Å": 15, "means_over_directions_in_r²SCAN": {"optical_permittivity": 3.75, "static_permittivity": 12.8, "mean_longitudinal_optical_phonon_meV": 74}, "masses_of_one_band_and_valley_in_HSE06": {"electron": {"density_of_states": 0.52, "harmonic_mean": 0.52}, "hole": {"density_of_states": 2.9, "harmonic_mean": 2.5}}}, "notes_on_the_results": {"notes_with_values_in_HSE06_unless_they_name_another_method": ["When the lowest V_Y(+1) was given an electron, it relaxed to a state 0.07 eV above the lowest V_Y(0), which lies on site 1 of Y's 2 kinds (6 O at a mean 2.28 Å in the crystal).", "In HSE06, DD-r²SCAN, HISS and r²SCAN a second electron changes its orbital between the two states, so a real capture probably passes through an excited state.", "In DD-r²SCAN and HISS the carrier changes its orbital on the defect between the minima. The curves keep to one orbital, so barriers beyond that change are less sure."]}, "run_times": ["HSE06 relaxation and search for lower electronic states in our DFT code, 4 runs (160 atoms): 41 to 92 s each on one H100.", "HSE06 in our DFT code: both charges' relaxations, the points of both curves, and the searches for lower electronic states (160 atoms): 426 s on one H100.", "HSE06 relaxation of the perfect supercell, and band edges in the primitive cell, in our DFT code (160 atoms): 20 s on one H200.", "HSE06 electron–phonon couplings with the band edges in our DFT code (160 atoms): 415 s on one H100.", "DD-r²SCAN in our DFT code: both charges' relaxations, the points of both curves, and the searches for lower electronic states (160 atoms): 610 s on one H100.", "DD-r²SCAN relaxation of the perfect supercell, and band edges in the primitive cell, in our DFT code (160 atoms): 20 s on one H200.", "HISS in our DFT code: both charges' relaxations, the points of both curves, and the searches for lower electronic states (160 atoms): 565 s on one H100.", "HISS relaxation of the perfect supercell, and band edges in the primitive cell, in our DFT code (160 atoms): 37 s on one H200.", "r²SCAN in our DFT code: both charges' relaxations, the points of both curves, and the searches for lower electronic states (160 atoms): 2,525 s on 32 vCPUs (AMD EPYC 9755).", "r²SCAN relaxation of the perfect supercell, and band edges in the primitive cell, in our DFT code (160 atoms): 18 s on 32 vCPUs (AMD EPYC)."]}